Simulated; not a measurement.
{"series": "Capture at the levels of Lu_Hf–Y_Hf in monoclinic HfO₂", "what_changes": "the charge", "about": "These values are gathered from the members' own records, and the series may have further members that aren't given here. A pair of members is compared in the methods that have both. The methods disagree on it if two put it in opposite orders, each by more than any stated margin, and it's otherwise too close to tell if one is within that margin. Signs are counted likewise. A percentage is null where the mean size is within the margin. Agreement between methods doesn't show that they're right.", "quantities": [{"quantity": "the level above the valence band, in eV", "methods_and_checks": ["DFT, in supercells of 120 to 224 sites, with the screened hybrid HSE06, r²SCAN with 1/ε∞ of exact exchange (DD-r²SCAN), the middle-range hybrid HISS and plain r²SCAN. Each has its own band edges and its own curves, along the line between the two charges' minima. A small v is a vacancy. HSE06's levels passed their lab check, missing 55 measured ones, mostly in Si, Ge and GaN, by 0.13 eV on average (10% of the gap), while HISS's and r²SCAN's failed it. HSE06's differences within a host missed by 0.14 eV, nearly their own mean size, its only three in oxides were about 0.4 eV too shallow, and no gate oxide or silicon nitride was checked."], "members": [{"member": "(+1/0)", "note": "Its own record has further notes. It's outside the gap in r²SCAN.", "HSE06": 0.44, "DD-r²SCAN": 0.79, "HISS": 0.78, "r²SCAN": -0.01}, {"member": "(0/-1)", "note": "-1 is never the stable charge. Its own record has further notes.", "HSE06": 1.42, "DD-r²SCAN": 1.58, "HISS": 1.88, "r²SCAN": 0.31}], "agreement": {"margin": 0.03, "all methods": {"on_each_member's_sign": {"disagree": 0}, "on_each_pair's_order": {"disagree": 0}}, "DD-r²SCAN against HSE06": {"on_each_member's_sign": {"agree": 2, "disagree": 0}, "on_each_pair's_order": {"disagree": 0}, "mean_difference": 0.255, "mean_absolute_difference_as_percent_of_the_mean_size": 27.4, "mean_absolute_difference_in_changes_between_members_as_percent_of_their_mean_size": 19.4}, "HISS against HSE06": {"on_each_member's_sign": {"agree": 2, "disagree": 0}, "on_each_pair's_order": {"disagree": 0}, "mean_difference": 0.4, "mean_absolute_difference_as_percent_of_the_mean_size": 43.0, "mean_absolute_difference_in_changes_between_members_as_percent_of_their_mean_size": 12.2}, "r²SCAN against HSE06": {"on_each_member's_sign": {"disagree": 0}, "on_each_pair's_order": {"disagree": 0}, "mean_difference": -0.78, "mean_absolute_difference_as_percent_of_the_mean_size": 83.9, "mean_absolute_difference_in_changes_between_members_as_percent_of_their_mean_size": 67.3}}}, {"quantity": "the mean of the two charges' relaxation energies, in eV", "methods_and_checks": ["DFT, in supercells of 120 to 224 sites, with the screened hybrid HSE06, r²SCAN with 1/ε∞ of exact exchange (DD-r²SCAN), the middle-range hybrid HISS and plain r²SCAN. Each has its own band edges and its own curves, along the line between the two charges' minima. A small v is a vacancy. These missed their lab check: 20 in HSE06, mostly in GaN, were too large by 0.17 eV on average (53% of their mean), as an offset and not a factor, though changes within a host were good to 28%."], "members": [{"member": "(+1/0)", "note": "Its own record has further notes. HSE06's, DD-r²SCAN's, HISS's and r²SCAN's rest on an extended curve.", "HSE06": 1.16, "DD-r²SCAN": 1.17, "HISS": 1.4}, {"member": "(0/-1)", "note": "-1 is never the stable charge. Its own record has further notes. HSE06's, DD-r²SCAN's, HISS's and r²SCAN's rest on an extended curve.", "HSE06": 3.31, "DD-r²SCAN": 3.53, "HISS": 4.04}]}, {"quantity": "the classical barrier to capturing a hole, in eV, where the level is in the gap and the curves give one under 2.5", "methods_and_checks": ["DFT, in supercells of 120 to 224 sites, with the screened hybrid HSE06, r²SCAN with 1/ε∞ of exact exchange (DD-r²SCAN), the middle-range hybrid HISS and plain r²SCAN. Each has its own band edges and its own curves, along the line between the two charges' minima. A small v is a vacancy. These missed their lab check: half of 16 in HSE06 were 0.12 to 2.3 eV where the measured activation energy is under 0.09, so a high one doesn't show that the real capture is slow."], "members": [{"member": "(+1/0)", "note": "Its own record has further notes. HSE06's, DD-r²SCAN's and HISS's rest on an extended curve.", "HSE06": 0.09, "DD-r²SCAN": 0.01, "HISS": 0.05}, {"member": "(0/-1)", "note": "-1 is never the stable charge. Its own record has further notes. r²SCAN's rests on an extended curve."}]}]}